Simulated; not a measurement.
{"formula": "Sc2MoO6", "space_group": "P4_2/mnm", "property": "infrared spectrum", "method": {"name": "r²SCAN, from the harmonic vibrations at Γ and the Born charges", "program": "dft", "known_error": "In our tests of r²SCAN on 200 measured infrared and Raman lines of 41 crystals, half of the frequencies were within 1.6% and nine in ten within 7%, soft ones worst, but no intensity was compared with a measurement."}, "notes": ["By symmetry, the optical modes are 4A1g + 2B1g + 4B2g + 6Eg, seen in Raman spectra alone; 4A2u + 8Eu, seen in infrared spectra alone; and A1u + 2A2g + 5B1u + B2u, seen in neither.", "Only a few kinds of bond are examined in naming a mode's motion, so it may also stretch others.", "The lines are at their harmonic, transverse frequencies. Stability away from Γ wasn't calculated. Intensities are areas, averaged over directions and for a mole of the formula as it's written. A relative one has the largest as 100, and is null where symmetry forbids the line. Brackets give the direction of the field that is absorbed. Only the main shares of the kinetic energy are given.", "The remaining notes are on the crystal's structure and ground state.", "The gap in r²SCAN is typically 20 to 30% too narrow, by our tests."], "structure": {"cell": {"a": 4.752, "c": 9.309}, "sites": [["Sc", "4e", 0, 0, 0.3333], ["Mo", "2a", 0, 0, 0], ["O", "4f", 0.2875, 0.2875, 0], ["O", "8j", 0.3101, 0.3101, 0.3472]], "relaxed_in": "r²SCAN", "starting_structure": "a calculated one from the Alexandria database"}, "values": {"infrared_active_lines": 12, "strongest_line_cm-1": 264, "its_intensity_km_per_mol": 5222, "total_intensity_km_per_mol": 16829, "highest_polar_longitudinal_frequency_cm-1": 789, "lines": [{"frequency_cm-1": 42, "symmetry": "Eu (⊥ c)", "relative_intensity": 2, "raman_active": false, "kinetic_energy": "Mo 56%, Sc 43%"}, {"frequency_cm-1": 124, "symmetry": "B1g", "relative_intensity": null, "raman_active": true, "kinetic_energy": "O 100%"}, {"frequency_cm-1": 140, "symmetry": "Eg", "relative_intensity": null, "raman_active": true, "kinetic_energy": "Sc 87%"}, {"frequency_cm-1": 153, "symmetry": "B1u", "relative_intensity": null, "raman_active": false, "kinetic_energy": "Sc 53%, Mo 38%"}, {"frequency_cm-1": 175, "symmetry": "Eu (⊥ c)", "relative_intensity": 46, "raman_active": false, "kinetic_energy": "O 75%, Sc 19%"}, {"frequency_cm-1": 183, "symmetry": "A2g", "relative_intensity": null, "raman_active": false, "kinetic_energy": "O 100%"}, {"frequency_cm-1": 211, "symmetry": "A1u", "relative_intensity": null, "raman_active": false, "kinetic_energy": "O 100%"}, {"frequency_cm-1": 242, "symmetry": "Eg", "relative_intensity": null, "raman_active": true, "kinetic_energy": "Sc 59%, O 41%"}, {"frequency_cm-1": 256, "symmetry": "Eu (⊥ c)", "relative_intensity": 54, "raman_active": false, "kinetic_energy": "O 70%, Sc 27%"}, {"frequency_cm-1": 264, "symmetry": "A2u (∥ c)", "relative_intensity": 100, "raman_active": false, "kinetic_energy": "O 60%, Sc 37%"}, {"frequency_cm-1": 277, "symmetry": "B1u", "relative_intensity": null, "raman_active": false, "kinetic_energy": "Mo 38%, Sc 32%, O 31%"}, {"frequency_cm-1": 283, "symmetry": "Eg", "relative_intensity": null, "raman_active": true, "kinetic_energy": "O 63%, Sc 37%"}, {"frequency_cm-1": 297, "symmetry": "Eu (⊥ c)", "relative_intensity": 13, "raman_active": false, "kinetic_energy": "Mo 61%, Sc 21%, O 18%"}, {"frequency_cm-1": 304, "symmetry": "B2u", "relative_intensity": null, "raman_active": false, "kinetic_energy": "O 100%"}, {"frequency_cm-1": 331, "symmetry": "A1g", "relative_intensity": null, "raman_active": true, "kinetic_energy": "Sc 95%"}, {"frequency_cm-1": 358, "symmetry": "B2g", "relative_intensity": null, "raman_active": true, "kinetic_energy": "Sc 78%, O 22%"}, {"frequency_cm-1": 360, "symmetry": "Eu (⊥ c)", "relative_intensity": 8, "raman_active": false, "kinetic_energy": "Sc 38%, O 35%, Mo 27%"}, {"frequency_cm-1": 371, "symmetry": "A2u (∥ c)", "relative_intensity": 5, "raman_active": false, "kinetic_energy": "Mo 61%, Sc 29%"}, {"frequency_cm-1": 393, "symmetry": "B1u", "relative_intensity": null, "raman_active": false, "kinetic_energy": "O 90%"}, {"frequency_cm-1": 393, "symmetry": "Eg", "relative_intensity": null, "raman_active": true, "kinetic_energy": "O 85%"}, {"frequency_cm-1": 398, "symmetry": "B1g", "relative_intensity": null, "raman_active": true, "kinetic_energy": "O 100%"}, {"frequency_cm-1": 407, "symmetry": "Eu (⊥ c)", "relative_intensity": 17, "raman_active": false, "kinetic_energy": "O 90%"}, {"frequency_cm-1": 422, "symmetry": "A2g", "relative_intensity": null, "raman_active": false, "kinetic_energy": "O 100%"}, {"frequency_cm-1": 443, "symmetry": "Eg", "relative_intensity": null, "raman_active": true, "kinetic_energy": "O 98%"}, {"frequency_cm-1": 475, "symmetry": "A2u (∥ c)", "relative_intensity": 2, "raman_active": false, "kinetic_energy": "O 98%"}, {"frequency_cm-1": 476, "symmetry": "Eu (⊥ c)", "relative_intensity": 11, "raman_active": false, "kinetic_energy": "O 96%", "motion": "stretches Mo–O"}, {"frequency_cm-1": 501, "symmetry": "Eu (⊥ c)", "relative_intensity": 58, "raman_active": false, "kinetic_energy": "O 81%", "motion": "stretches Mo–O"}, {"frequency_cm-1": 505, "symmetry": "A1g", "relative_intensity": null, "raman_active": true, "kinetic_energy": "O 99%"}, {"frequency_cm-1": 546, "symmetry": "B2g", "relative_intensity": null, "raman_active": true, "kinetic_energy": "O 100%", "motion": "stretches Mo–O"}, {"frequency_cm-1": 550, "symmetry": "B1u", "relative_intensity": null, "raman_active": false, "kinetic_energy": "O 89%"}, {"frequency_cm-1": 551, "symmetry": "Eg", "relative_intensity": null, "raman_active": true, "kinetic_energy": "O 99%", "motion": "stretches Mo–O"}, {"frequency_cm-1": 584, "symmetry": "A1g", "relative_intensity": null, "raman_active": true, "kinetic_energy": "O 96%", "motion": "stretches Mo–O"}, {"frequency_cm-1": 655, "symmetry": "B2g", "relative_intensity": null, "raman_active": true, "kinetic_energy": "O 80%, Sc 20%"}, {"frequency_cm-1": 667, "symmetry": "A2u (∥ c)", "relative_intensity": 6, "raman_active": false, "kinetic_energy": "O 99%"}, {"frequency_cm-1": 761, "symmetry": "B1u", "relative_intensity": null, "raman_active": false, "kinetic_energy": "O 81%, Mo 15%", "motion": "stretches Mo–O"}, {"frequency_cm-1": 812, "symmetry": "A1g", "relative_intensity": null, "raman_active": true, "kinetic_energy": "O 100%", "motion": "stretches Mo–O"}, {"frequency_cm-1": 831, "symmetry": "B2g", "relative_intensity": null, "raman_active": true, "kinetic_energy": "O 98%", "motion": "stretches Mo–O"}]}, "ground_state": {"method": "r²SCAN", "program": "dft", "energy_above_hull_meV_per_atom": 50, "magnetic_order": "none"}, "notes_on_the_results": {"notes": ["The Born charges, as means over directions and each element's atoms, are 4.64 for Sc, 8.18 for Mo and −2.91 for O. A line's dipole needn't follow from the mean Born charges, since their principal values run from −5.41 to −1.28 for O."]}, "run_times": {"this_property": ["r²SCAN DFPT Γ-point phonons, permittivity and Born charges with their ground state (18 atoms, 64 k-points, further k-points of its own for the field's response): 1.7 min on 4 vCPUs (Intel Xeon 6975P-C).", "r²SCAN DFPT Γ-point phonons with their ground state (18 atoms, 294 k-points): 54 s on 16 vCPUs (AMD EPYC).", "Together these used 21 vCPU-minutes."]}}